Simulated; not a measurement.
{"material": "Ir(001) on O-ended PtCoO₂(0001) (delafossite structure)", "family": "metal films on metallic oxides", "design": {"metal": "Ir(001)", "substrate": "PtCoO2(0001):O"}, "interface": "Ir(001) on O-ended PtCoO₂(0001) (delafossite structure)", "metal_structure": "fcc", "model": "A clean film on a clean face, at 0 K. It is strained to a common cell with at least six of its atoms to a layer, and never to a smaller one or a multiple of that, even where the two lattices match, so it usually meets the face at many different sites. The work of adhesion is the work to part them, or twice the metal's surface energy if that is less. The contact angle follows from it by the Young–Dupré equation.", "method": "r²SCAN+rVV10 with PAW at 450 eV, in the DFT code. The learned potential PET-MAD searched for the face's reconstruction and the film's placing, and DFT relaxed the lowest that it found, with the ceramic's lower half held and the film's outer layers rigid. There is no dipole correction. Each material's crystal and surface energy, and an insulator's band edges, were calculated once beforehand, and aren't among this design's timed runs.", "check_against_measurements": {"summary": "No measurement of wetting was found for these crystals, so the values are unchecked. On insulating oxides and halides, the same method's changes were 0.73 J/m² off, against 0.84 for predicting none.", "properties": {}}, "warnings": ["This face's ending names its highest atoms, or an ionic crystal's highest cation, which needn't make up its whole outer plane."], "caution": "Some of these results are doubtful; see the notes after them.", "work_of_adhesion_J_per_m2": 2.85, "work_to_part_J_per_m2": 2.85, "work_to_part_before_sides_relax_J_per_m2": 3.31, "work_to_part_by_PET_MAD_J_per_m2": 1.8, "given_back_as_sides_relax_J_per_m2": {"film": 0.11, "ceramic": 0.35}, "contact_angle_degrees": 101, "metal_surface_energy_J_per_m2": 3.55, "ceramic_surface_energy_mean_of_both_faces_J_per_m2": 2.87, "first_layer_above_highest_ceramic_atom_angstrom": 1.97, "first_layer_to_nearest_ceramic_atom": {"Ir–Pt": {"least_angstrom": 5.91, "mean_angstrom": 6.03, "film_atoms": 11, "film_atoms_near_the_least": 11, "near_means_within_angstrom": 0.35}, "Ir–O": {"least_angstrom": 2.02, "mean_angstrom": 2.15, "film_atoms": 11, "film_atoms_near_the_least": 11, "near_means_within_angstrom": 0.35}, "Ir–Co": {"least_angstrom": 3.03, "mean_angstrom": 3.18, "film_atoms": 11, "film_atoms_near_the_least": 11, "near_means_within_angstrom": 0.35}}, "in_the_top_angstrom_of_a_cell_of_the_bare_face": "1 O and 1 Co", "area_angstrom2": 82.1, "film_principal_strains": [0.0369, -0.0204], "angle_as_laid_between_film_shortest_in_plane_bond_and_face_shortest_repeat_degrees": 13.9, "k_mesh": [3, 3, 1], "crystals": ["PtCoO₂ is indexed in R-3m, with a = 2.811 Å, c = 17.763 Å, as DFT relaxed it. It started from the Materials Project's entry mp-19210, which PET-MAD relaxed first."], "structure_relaxed_by_PET_MAD": {"cell_angstrom": [[-8.434, 0.0, 0.0], [2.811, -9.739, 0.0], [0.0, 0.0, 28.643]], "elements": ["Pt", "Pt", "Pt", "Pt", "Pt", "Pt", "Pt", "Pt", "Pt", "Pt", "Pt", "Pt", "O", "O", "O", "O", "O", "O", "O", "O", "O", "O", "O", "O", "Co", "Co", "Co", "Co", "Co", "Co", "Co", "Co", "Co", "Co", "Co", "Co", "O", "O", "O", "O", "O", "O", "O", "O", "O", "O", "O", "O", "Pt", "Pt", "Pt", "Pt", "Pt", "Pt", "Pt", "Pt", "Pt", "Pt", "Pt", "Pt", "O", "O", "O", "O", "O", "O", "O", "O", "O", "O", "O", "O", "Co", "Co", "Co", "Co", "Co", "Co", "Co", "Co", "Co", "Co", "Co", "Co", "O", "O", "O", "O", "O", "O", "O", "O", "O", "O", "O", "O", "Ir", "Ir", "Ir", "Ir", "Ir", "Ir", "Ir", "Ir", "Ir", "Ir", "Ir", "Ir", "Ir", "Ir", "Ir", "Ir", "Ir", "Ir", "Ir", "Ir", "Ir", "Ir", "Ir", "Ir", "Ir", "Ir", "Ir", "Ir", "Ir", "Ir", "Ir", "Ir", "Ir", "Ir", "Ir", "Ir", "Ir", "Ir", "Ir", "Ir", "Ir", "Ir", "Ir", "Ir"], "positions_angstrom": [[-2.809, -6.499, 5.5], [-4.215, -4.064, 5.5], [-5.621, -1.63, 5.5], [0.002, -6.499, 5.5], [-1.404, -4.064, 5.5], [-2.809, -1.63, 5.5], [-1.404, -8.934, 5.5], [-5.621, -6.499, 5.5], [-7.026, -4.064, 5.5], [0.002, -1.63, 5.5], [1.408, -8.934, 5.5], [-4.215, -8.934, 5.5], [-2.811, -6.492, 7.541], [-4.216, -4.057, 7.541], [-5.622, -1.623, 7.541], [0.001, -6.492, 7.541], [-1.405, -4.057, 7.541], [-2.811, -1.623, 7.541], [-1.405, -8.927, 7.541], [-5.622, -6.492, 7.541], [-7.028, -4.057, 7.541], [0.001, -1.623, 7.541], [1.406, -8.927, 7.541], [-4.216, -8.927, 7.541], [-4.216, -7.304, 8.509], [-5.622, -4.869, 8.509], [-7.028, -2.434, 8.509], [-1.405, -7.304, 8.509], [-2.811, -4.869, 8.509], [-4.216, -2.434, 8.509], [-2.811, -9.738, 8.509], [1.406, -7.304, 8.509], [0.001, -4.869, 8.509], [-1.405, -2.434, 8.509], [0.001, -9.738, 8.509], [-5.622, -9.738, 8.509], [-4.217, -5.681, 9.483], [-5.623, -3.246, 9.483], [-7.028, -0.812, 9.483], [-1.406, -5.681, 9.483], [-2.811, -3.246, 9.483], [-4.217, -0.812, 9.483], [-2.811, -8.116, 9.483], [1.406, -5.681, 9.483], [0.0, -3.246, 9.483], [-1.406, -0.812, 9.483], [0.0, -8.116, 9.483], [-5.623, -8.116, 9.483], [-4.237, -5.678, 11.485], [-5.637, -3.254, 11.474], [-7.013, -0.819, 11.486], [-1.44, -5.691, 11.489], [-2.815, -3.234, 11.485], [-4.194, -0.818, 11.488], [-2.813, -8.126, 11.492], [1.373, -5.692, 11.482], [-0.018, -3.254, 11.482], [-1.382, -0.802, 11.492], [-0.001, -8.124, 11.49], [-5.616, -8.112, 11.489], [-4.256, -5.664, 13.48], [-5.648, -3.26, 13.456], [-6.991, -0.828, 13.485], [-1.483, -5.702, 13.491], [-2.811, -3.211, 13.482], [-4.157, -0.822, 13.489], [-2.813, -8.136, 13.498], [1.333, -5.696, 13.476], [-0.038, -3.264, 13.476], [-1.344, -0.783, 13.504], [0.004, -8.126, 13.495], [-5.6, -8.098, 13.495], [-2.877, -6.504, 14.47], [-4.24, -4.028, 14.433], [-5.578, -1.657, 14.437], [-0.073, -6.506, 14.455], [-1.449, -4.071, 14.451], [-2.746, -1.603, 14.474], [-1.395, -8.951, 14.465], [-5.668, -6.456, 14.447], [-7.072, -4.076, 14.42], [0.048, -1.648, 14.455], [1.438, -8.896, 14.47], [-4.203, -8.946, 14.465], [-4.295, -7.296, 15.441], [-5.675, -4.784, 15.425], [-6.951, -2.517, 15.43], [-1.516, -7.38, 15.476], [-2.918, -4.848, 15.455], [-4.118, -2.402, 15.443], [-2.785, -9.838, 15.453], [1.365, -7.186, 15.459], [-0.146, -4.934, 15.462], [-1.288, -2.482, 15.473], [0.07, -9.655, 15.479], [-5.57, -9.759, 15.446], [-5.362, -9.831, 17.449], [-8.995, -2.7, 17.438], [-6.329, -3.631, 17.318], [-7.074, -6.478, 17.423], [-7.936, -9.072, 17.457], [-8.767, -11.686, 17.458], [-9.506, -5.364, 17.465], [-10.352, -7.957, 17.464], [-2.771, -10.545, 17.416], [-12.085, -4.62, 17.419], [-4.492, -7.204, 17.448], [-3.652, -8.922, 19.315], [-4.421, -11.644, 19.228], [-4.721, -2.737, 19.305], [-5.435, -5.363, 19.219], [-6.205, -8.103, 19.316], [-7.023, -10.757, 19.317], [-7.952, -4.522, 19.31], [-8.722, -7.192, 19.358], [-9.568, -9.82, 19.356], [-10.559, -3.641, 19.351], [-11.272, -6.263, 19.317], [-5.312, -9.838, 21.226], [-8.89, -2.755, 21.226], [-6.334, -3.64, 21.226], [-7.101, -6.296, 21.226], [-7.868, -8.952, 21.226], [-8.634, -11.608, 21.226], [-9.657, -5.411, 21.226], [-10.423, -8.067, 21.226], [-2.756, -10.723, 21.226], [-12.212, -4.525, 21.226], [-4.545, -7.181, 21.226], [-3.65, -8.952, 23.143], [-4.417, -11.608, 23.143], [-4.673, -2.755, 23.143], [-5.44, -5.411, 23.143], [-6.206, -8.067, 23.143], [-6.973, -10.723, 23.143], [-7.995, -4.525, 23.143], [-8.762, -7.182, 23.143], [-9.529, -9.838, 23.143], [-10.551, -3.64, 23.143], [-11.318, -6.296, 23.143]]}, "structure_relaxed_by_DFT": {"cell_angstrom": [[-8.434, 0.0, 0.0], [2.811, -9.739, 0.0], [0.0, 0.0, 28.643]], "elements": ["Pt", "Pt", "Pt", "Pt", "Pt", "Pt", "Pt", "Pt", "Pt", "Pt", "Pt", "Pt", "O", "O", "O", "O", "O", "O", "O", "O", "O", "O", "O", "O", "Co", "Co", "Co", "Co", "Co", "Co", "Co", "Co", "Co", "Co", "Co", "Co", "O", "O", "O", "O", "O", "O", "O", "O", "O", "O", "O", "O", "Pt", "Pt", "Pt", "Pt", "Pt", "Pt", "Pt", "Pt", "Pt", "Pt", "Pt", "Pt", "O", "O", "O", "O", "O", "O", "O", "O", "O", "O", "O", "O", "Co", "Co", "Co", "Co", "Co", "Co", "Co", "Co", "Co", "Co", "Co", "Co", "O", "O", "O", "O", "O", "O", "O", "O", "O", "O", "O", "O", "Ir", "Ir", "Ir", "Ir", "Ir", "Ir", "Ir", "Ir", "Ir", "Ir", "Ir", "Ir", "Ir", "Ir", "Ir", "Ir", "Ir", "Ir", "Ir", "Ir", "Ir", "Ir", "Ir", "Ir", "Ir", "Ir", "Ir", "Ir", "Ir", "Ir", "Ir", "Ir", "Ir", "Ir", "Ir", "Ir", "Ir", "Ir", "Ir", "Ir", "Ir", "Ir", "Ir", "Ir"], "positions_angstrom": [[-2.809, -6.499, 5.5], [-4.215, -4.064, 5.5], [-5.621, -1.63, 5.5], [0.002, -6.499, 5.5], [-1.404, -4.064, 5.5], [-2.809, -1.63, 5.5], [-1.404, -8.934, 5.5], [-5.621, -6.499, 5.5], [-7.026, -4.064, 5.5], [0.002, -1.63, 5.5], [1.408, -8.934, 5.5], [-4.215, -8.934, 5.5], [-2.811, -6.492, 7.541], [-4.216, -4.057, 7.541], [-5.622, -1.623, 7.541], [0.001, -6.492, 7.541], [-1.405, -4.057, 7.541], [-2.811, -1.623, 7.541], [-1.405, -8.927, 7.541], [-5.622, -6.492, 7.541], [-7.028, -4.057, 7.541], [0.001, -1.623, 7.541], [1.406, -8.927, 7.541], [-4.216, -8.927, 7.541], [-4.216, -7.304, 8.509], [-5.622, -4.869, 8.509], [-7.028, -2.434, 8.509], [-1.405, -7.304, 8.509], [-2.811, -4.869, 8.509], [-4.216, -2.434, 8.509], [-2.811, -9.738, 8.509], [1.406, -7.304, 8.509], [0.001, -4.869, 8.509], [-1.405, -2.434, 8.509], [0.001, -9.738, 8.509], [-5.622, -9.738, 8.509], [-4.217, -5.681, 9.483], [-5.623, -3.246, 9.483], [-7.028, -0.812, 9.483], [-1.406, -5.681, 9.483], [-2.811, -3.246, 9.483], [-4.217, -0.812, 9.483], [-2.811, -8.116, 9.483], [1.406, -5.681, 9.483], [0.0, -3.246, 9.483], [-1.406, -0.812, 9.483], [0.0, -8.116, 9.483], [-5.623, -8.116, 9.483], [-4.234, -5.675, 11.476], [-5.631, -3.25, 11.469], [-7.015, -0.816, 11.477], [-1.437, -5.689, 11.478], [-2.812, -3.232, 11.475], [-4.193, -0.814, 11.477], [-2.815, -8.123, 11.48], [1.378, -5.685, 11.474], [-0.014, -3.251, 11.474], [-1.382, -0.799, 11.481], [0.0, -8.118, 11.48], [-5.618, -8.107, 11.48], [-4.252, -5.666, 13.468], [-5.642, -3.255, 13.45], [-7.001, -0.827, 13.469], [-1.473, -5.699, 13.471], [-2.812, -3.216, 13.466], [-4.168, -0.818, 13.47], [-2.816, -8.131, 13.475], [1.345, -5.689, 13.463], [-0.032, -3.261, 13.462], [-1.356, -0.787, 13.481], [0.003, -8.119, 13.477], [-5.609, -8.096, 13.476], [-2.868, -6.502, 14.448], [-4.235, -4.031, 14.423], [-5.588, -1.648, 14.425], [-0.06, -6.499, 14.438], [-1.443, -4.066, 14.432], [-2.762, -1.604, 14.445], [-1.396, -8.944, 14.443], [-5.664, -6.459, 14.436], [-7.064, -4.068, 14.409], [0.036, -1.642, 14.439], [1.43, -8.9, 14.451], [-4.208, -8.942, 14.445], [-4.282, -7.296, 15.417], [-5.671, -4.789, 15.412], [-6.966, -2.508, 15.416], [-1.501, -7.367, 15.442], [-2.901, -4.857, 15.435], [-4.128, -2.4, 15.417], [-2.791, -9.819, 15.424], [1.365, -7.201, 15.437], [-0.133, -4.922, 15.432], [-1.314, -2.473, 15.439], [0.06, -9.668, 15.445], [-5.579, -9.755, 15.416], [-5.362, -9.833, 17.426], [-8.976, -2.702, 17.41], [-6.334, -3.638, 17.32], [-7.078, -6.429, 17.408], [-7.931, -9.026, 17.439], [-8.742, -11.658, 17.435], [-9.542, -5.363, 17.434], [-10.373, -7.973, 17.436], [-2.784, -10.568, 17.39], [-12.122, -4.596, 17.405], [-4.508, -7.201, 17.426], [-3.644, -8.931, 19.253], [-4.412, -11.638, 19.199], [-4.693, -2.771, 19.257], [-5.434, -5.391, 19.199], [-6.201, -8.098, 19.255], [-7.003, -10.744, 19.263], [-7.961, -4.539, 19.255], [-8.734, -7.198, 19.296], [-9.549, -9.851, 19.296], [-10.548, -3.641, 19.288], [-11.278, -6.277, 19.259], [-5.309, -9.842, 21.168], [-8.887, -2.76, 21.168], [-6.331, -3.645, 21.168], [-7.098, -6.301, 21.168], [-7.865, -8.957, 21.168], [-8.632, -11.613, 21.168], [-9.654, -5.416, 21.168], [-10.421, -8.072, 21.168], [-2.753, -10.728, 21.168], [-12.21, -4.53, 21.168], [-4.542, -7.186, 21.168], [-3.648, -8.957, 23.086], [-4.415, -11.613, 23.086], [-4.67, -2.76, 23.086], [-5.437, -5.416, 23.086], [-6.204, -8.072, 23.086], [-6.97, -10.728, 23.086], [-7.993, -4.53, 23.086], [-8.759, -7.186, 23.086], [-9.526, -9.842, 23.086], [-10.548, -3.645, 23.086], [-11.315, -6.301, 23.086]]}, "notes_on_the_results": {"known_limit": "There is no Hubbard U, and no spin unless the metal is a magnet, so the oxide's metal ions at the cut face may be poorly described. "}, "run_times": ["search of a film's placings with PET-MAD (140 atoms): 136 s on 16 vCPUs (AMD EPYC).", "r²SCAN+rVV10 relaxation of a slab, 5 runs (44 to 140 atoms): 66 to 461 s each on 16 vCPUs (AMD EPYC, Intel Xeon)."]}